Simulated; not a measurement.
{"material": "amorphous SiO₂/largely crystalline HfO₂ with an oxide layer of La", "family": "dipole layers between amorphous silica and largely crystalline hafnia", "design": {"dopant": "La", "codopant": null, "share": 50}, "added_cations_1e14_per_cm2": {"La": 7.26}, "method": "Learned potentials made this structure. NEP89 quenched the two films, and PET-MAD relaxed them, and then, with every mass set to 25 u, melted the middle of the stack at 5000 K, held it at 3200 K for 4.5 ps, cooled it to 1400 K in 9 ps and then to 100 K, and relaxed it. r²SCAN at 500 eV (PAW, Γ point, dipole correction) then relaxed it for up to 12 steps, towards 0.12 eV/Å. Atoms tagged 0 stayed where the potentials put them, and those tagged 2 moved as one body. The undoped stacks' and crystalline oxides' values were calculated beforehand in the DFT code, with the same PAW files. A threshold shift is the vacuum step of a blank, which is the same stack with a layer of HfO₂, less this stack's.", "check_against_measurements": "This method missed its check: for six elements, differences between mean shifts were 0.32 V off, where 0.25 was allowed and predicting no change gives 0.44. That supports a large change's direction, and not its size. The other quantities are unchecked.", "limits": "There is no silicon channel, gate metal or fixed charge, and the layer was put at the interface by hand. The potentials have no explicit long-range electrostatics. PET-MAD's energies favour large dipoles more than r²SCAN's do, so it probably exaggerates differences between layers. The slab's free faces can set its gap. The melt's height is fixed by an assumed volume for each oxide, which the added thickness mostly repeats.", "note": "This is one small glass. Its step scatters from glass to glass by 0.6 to 1.2 V, depending on the layer, so only the mean of many is a prediction. A state's shares are as the DFT code divides it among the atoms, and another division would give other shares.", "zero_of_the_shifts": "The blank only adds HfO₂ to HfO₂, which should shift nothing, yet its vacuum step lies 0.26 ± 0.05 V from that of the stack with no layer, for an unknown cause. So the zero of these shifts is unsure by about that much, and those from the blank were mostly more negative than the measured ones.", "threshold_shift_of_all_cells_V": {"mean": -0.573, "standard_error": 0.06, "cells": 127, "mean_from_the_stack_with_no_layer": -0.309}, "left_out_of_the_mean_because": "the gap was under 0.2 eV", "r2SCAN": {"vacuum_step_hafnia_less_silica_eV": -0.255, "slab_gap_eV": 0.024, "highest_filled_state_shares": {"O": 0.7, "Si": 0.28, "Hf": 0.0, "La": 0.02}, "lowest_empty_state_shares": {"O": 0.95, "Si": 0.0, "Hf": 0.04, "La": 0.0}, "threshold_shift_V": -1.353, "largest_force_left_eV_per_angstrom": 0.107, "dopants": {"La": {"effective_coordination_number": 5.25, "oxygen_bond_angstrom": 2.397, "share_of_its_oxygens_on_Si": 0.38, "share_of_its_oxygens_on_Hf": 0.55}}, "Si_O_Si_bridges": 40, "oxygens_on_one_Si": 13, "O_O_bonds": 0}, "structure_from_the_learned_potentials": {"cell_angstrom": [10.5, 10.5, 30.0], "elements": "O O O Si O Si O Si O O O Si Si O Si O Si O O Si O O O Si Si O O O Si Si O Si O Si O Si O Si O Si O O Si O Si O O O O Si O O O O O O O O O O Si O Si O Si O O O O O Si O Hf Hf O Hf O O O O O O Hf O Hf Hf O Hf O Hf O O O O O Hf Hf Hf O O Hf O Hf O O O O Hf Hf O O O Hf O O O Hf O O Hf O O O Hf O O O O O O Hf O Hf O O O Hf O O Hf O O Hf O La La O La O O O La O La O La O O O O O La O La", "tags": "11101001101000111110100100000011100101010110010010110101001111001000111022211212212212111122111211121212112121212212112221222121211121221212122111111111111111111111", "positions_angstrom": [[2.3, 5.586, 10.009], [6.914, 2.598, 12.197], [2.147, 9.606, 10.284], [3.048, 6.274, 8.721], [6.119, 6.158, 10.254], [3.704, 4.766, 6.256], [3.866, 1.414, 7.766], [2.707, 9.869, 11.836], [8.659, 0.043, 15.632], [5.513, 8.206, 5.641], [8.304, 6.169, 12.102], [8.765, 9.824, 6.574], [5.03, 0.634, 8.583], [2.208, 0.648, 5.817], [2.788, 2.564, 12.007], [4.665, 0.325, 10.086], [5.69, 7.375, 9.275], [2.633, 7.615, 16.685], [8.383, 1.561, 10.139], [8.962, 6.721, 6.765], [9.024, 8.648, 12.804], [8.94, 5.704, 8.045], [10.147, 10.12, 5.729], [5.313, 6.356, 13.272], [7.987, 1.631, 8.56], [7.657, 6.452, 5.794], [0.04, 3.918, 9.202], [5.44, 9.821, 7.692], [5.764, 9.775, 6.085], [8.961, 4.293, 8.841], [2.58, 0.95, 12.197], [5.528, 9.832, 11.076], [1.973, 3.027, 10.669], [3.611, 1.467, 6.166], [2.461, 5.691, 5.653], [7.2, 5.413, 11.203], [8.666, 0.412, 7.764], [7.85, 1.351, 11.685], [1.766, 6.825, 7.9], [1.056, 10.456, 9.372], [6.324, 6.992, 7.838], [8.034, 4.437, 10.198], [5.534, 3.212, 12.797], [6.371, 1.542, 8.633], [6.106, 6.777, 6.233], [6.793, 0.078, 11.73], [8.414, 3.063, 7.911], [5.112, 5.533, 5.83], [0.434, 4.967, 11.643], [1.471, 6.856, 6.291], [6.138, 8.683, 10.094], [1.764, 9.032, 12.82], [4.819, 0.511, 5.489], [4.995, 2.946, 14.249], [8.879, 8.308, 7.17], [6.083, 4.891, 12.446], [3.632, 4.993, 7.876], [3.628, 3.132, 5.843], [5.956, 7.36, 17.065], [2.192, 3.263, 13.323], [2.067, 9.234, 16.88], [4.281, 9.392, 12.015], [1.202, 9.896, 6.236], [1.726, 8.403, 5.756], [8.026, 7.472, 13.175], [1.096, 9.805, 7.84], [4.09, 7.516, 8.919], [7.354, 10.024, 5.757], [8.19, 7.102, 14.725], [4.353, 2.923, 11.709], [1.156, 4.389, 10.336], [10.402, 6.494, 6.023], [4.166, 9.38, 24.077], [9.423, 9.375, 24.089], [5.313, 0.627, 24.511], [3.113, 9.252, 20.307], [1.754, 4.092, 20.848], [0.386, 2.375, 22.692], [2.874, 0.035, 16.308], [5.638, 5.879, 22.692], [5.309, 4.13, 24.506], [7.13, 5.854, 18.918], [4.162, 5.877, 24.076], [8.169, 2.376, 22.506], [5.749, 7.614, 19.14], [1.504, 0.627, 22.974], [6.99, 4.029, 20.863], [4.368, 6.127, 16.642], [1.775, 0.494, 20.897], [8.411, 6.04, 20.438], [0.389, 9.377, 22.694], [8.164, 5.879, 22.505], [9.817, 2.226, 18.875], [7.191, 2.623, 18.636], [1.815, 7.644, 20.866], [1.499, 7.626, 22.97], [5.713, 4.15, 19.072], [3.263, 2.387, 20.353], [9.681, 6.506, 17.106], [2.873, 0.632, 24.449], [1.02, 5.892, 16.62], [0.066, 7.622, 24.504], [0.626, 3.925, 19.085], [5.308, 7.628, 24.507], [4.259, 4.211, 20.565], [9.599, 0.619, 20.828], [8.127, 0.628, 24.467], [2.972, 5.956, 20.334], [4.163, 2.377, 24.079], [4.214, 0.59, 20.429], [2.912, 5.874, 22.487], [1.819, 9.569, 18.557], [1.5, 4.125, 22.972], [2.918, 9.388, 22.489], [7.056, 0.702, 20.718], [5.644, 9.38, 22.697], [8.304, 2.383, 20.345], [9.508, 4.342, 20.219], [2.869, 4.128, 24.445], [9.421, 2.373, 24.088], [0.384, 5.874, 22.688], [7.136, 9.147, 18.78], [8.123, 7.628, 24.462], [6.754, 4.128, 22.988], [0.066, 4.124, 24.506], [4.46, 2.57, 18.664], [2.916, 2.375, 22.488], [9.52, 10.003, 18.569], [2.87, 7.629, 24.439], [9.436, 7.67, 20.167], [8.437, 9.426, 20.335], [2.85, 4.83, 16.168], [9.418, 5.873, 24.088], [6.977, 7.651, 20.898], [8.123, 4.126, 24.462], [8.173, 9.385, 22.506], [0.505, 0.591, 19.355], [0.07, 0.624, 24.509], [0.663, 5.705, 14.604], [6.758, 0.628, 22.991], [4.296, 7.553, 20.662], [5.643, 2.378, 22.698], [6.753, 7.628, 22.989], [8.518, 3.664, 15.127], [9.14, 2.047, 16.584], [8.755, 8.613, 16.888], [5.374, 6.003, 14.814], [1.647, 6.647, 12.854], [5.611, 4.528, 17.04], [3.866, 6.464, 12.661], [6.37, 7.534, 12.867], [10.163, 3.6, 13.581], [0.595, 9.115, 16.142], [2.855, 2.552, 15.578], [1.64, 5.665, 18.726], [7.594, 5.46, 16.241], [4.432, 9.111, 18.734], [1.818, 2.237, 18.91], [0.455, 1.912, 15.014], [4.378, 5.97, 18.727], [9.148, 1.367, 12.617], [10.336, 10.241, 14.031], [0.344, 4.01, 17.074], [5.62, 0.57, 18.606]]}, "structure_after_r2SCAN": {"cell_angstrom": [10.5, 10.5, 30.0], "elements": "O O O Si O Si O Si O O O Si Si O Si O Si O O Si O O O Si Si O O O Si Si O Si O Si O Si O Si O Si O O Si O Si O O O O Si O O O O O O O O O O Si O Si O Si O O O O O Si O Hf Hf O Hf O O O O O O Hf O Hf Hf O Hf O Hf O O O O O Hf Hf Hf O O Hf O Hf O O O O Hf Hf O O O Hf O O O Hf O O Hf O O O Hf O O O O O O Hf O Hf O O O Hf O O Hf O O Hf O La La O La O O O La O La O La O O O O O La O La", "tags": "11101001101000111110100100000011100101010110010010110101001111001000111022211212212212111122111211121212112121212212112221222121211121221212122111111111111111111111", "positions_angstrom": [[2.294, 5.565, 9.997], [6.99, 2.534, 12.119], [2.254, 9.585, 10.204], [3.048, 6.274, 8.721], [6.074, 6.095, 10.22], [3.704, 4.766, 6.256], [3.866, 1.414, 7.766], [2.78, 9.803, 11.776], [8.74, -0.177, 15.576], [5.513, 8.206, 5.641], [8.274, 6.116, 11.998], [8.765, 9.824, 6.574], [5.03, 0.634, 8.583], [2.208, 0.648, 5.817], [2.849, 2.498, 11.895], [4.703, 0.29, 10.088], [5.685, 7.344, 9.271], [2.664, 7.178, 16.558], [8.431, 1.507, 10.114], [8.962, 6.721, 6.765], [8.973, 8.535, 12.818], [8.94, 5.704, 8.045], [10.147, 10.12, 5.729], [5.277, 6.202, 13.184], [7.987, 1.631, 8.56], [7.657, 6.452, 5.794], [0.04, 3.918, 9.202], [5.44, 9.821, 7.692], [5.764, 9.775, 6.085], [8.961, 4.293, 8.841], [2.627, 0.885, 12.13], [5.575, 9.785, 11.055], [1.994, 2.962, 10.58], [3.611, 1.467, 6.166], [2.461, 5.691, 5.653], [7.163, 5.338, 11.14], [8.666, 0.412, 7.764], [7.906, 1.267, 11.648], [1.766, 6.825, 7.9], [0.942, 10.187, 9.424], [6.324, 6.992, 7.838], [8.002, 4.366, 10.159], [5.577, 3.082, 12.682], [6.371, 1.542, 8.633], [6.106, 6.777, 6.233], [6.842, 0.012, 11.719], [8.414, 3.063, 7.911], [5.112, 5.533, 5.83], [0.458, 4.889, 11.629], [1.471, 6.856, 6.291], [6.183, 8.635, 10.081], [1.798, 8.947, 12.707], [4.819, 0.511, 5.489], [5.034, 2.676, 14.098], [8.879, 8.308, 7.17], [6.062, 4.782, 12.368], [3.632, 4.993, 7.876], [3.628, 3.132, 5.843], [5.954, 6.902, 16.936], [2.277, 3.188, 13.222], [2.136, 8.796, 16.711], [4.336, 9.333, 12.001], [1.202, 9.896, 6.236], [1.726, 8.403, 5.756], [7.994, 7.329, 13.132], [1.096, 9.805, 7.84], [4.09, 7.516, 8.919], [7.354, 10.024, 5.757], [8.186, 6.835, 14.644], [4.407, 2.85, 11.568], [1.181, 4.349, 10.307], [10.402, 6.494, 6.023], [4.215, 8.864, 23.92], [9.471, 8.859, 23.932], [5.361, 0.11, 24.354], [3.188, 8.844, 20.141], [1.829, 3.58, 20.676], [0.435, 1.858, 22.535], [2.965, -0.44, 16.112], [5.687, 5.362, 22.535], [5.357, 3.613, 24.349], [7.178, 5.337, 18.732], [4.211, 5.36, 23.919], [8.217, 1.859, 22.349], [5.797, 7.128, 18.954], [1.552, 0.11, 22.817], [7.069, 3.561, 20.693], [4.346, 5.639, 16.506], [1.829, -0.006, 20.71], [8.41, 5.421, 20.308], [0.438, 8.86, 22.537], [8.212, 5.362, 22.348], [9.856, 1.697, 18.679], [7.251, 2.14, 18.48], [1.91, 7.145, 20.643], [1.547, 7.109, 22.813], [5.766, 3.65, 18.884], [3.307, 1.896, 20.186], [9.697, 6.244, 17.072], [2.921, 0.115, 24.292], [0.99, 5.575, 16.571], [0.114, 7.105, 24.347], [0.673, 3.419, 18.912], [5.357, 7.111, 24.35], [4.34, 3.695, 20.41], [9.651, 0.159, 20.668], [8.175, 0.111, 24.31], [3.047, 5.37, 20.176], [4.212, 1.86, 23.922], [4.283, 0.114, 20.298], [2.96, 5.357, 22.33], [1.936, 9.142, 18.37], [1.548, 3.608, 22.814], [2.966, 8.871, 22.332], [7.128, 0.18, 20.536], [5.692, 8.863, 22.54], [8.382, 1.869, 20.203], [9.579, 3.794, 20.083], [2.918, 3.612, 24.288], [9.469, 1.856, 23.932], [0.432, 5.358, 22.532], [7.227, 8.645, 18.626], [8.172, 7.111, 24.305], [6.803, 3.611, 22.831], [0.114, 3.607, 24.349], [4.516, 2.066, 18.502], [2.965, 1.858, 22.331], [9.719, 9.258, 18.567], [2.918, 7.112, 24.282], [9.47, 7.098, 20.307], [8.517, 8.924, 20.207], [2.797, 4.384, 16.134], [9.466, 5.357, 23.931], [6.999, 7.108, 20.717], [8.171, 3.61, 24.305], [8.221, 8.868, 22.349], [0.55, 0.097, 19.181], [0.118, 0.108, 24.352], [0.69, 5.494, 14.57], [6.807, 0.112, 22.834], [4.305, 7.08, 20.598], [5.691, 1.861, 22.541], [6.802, 7.112, 22.832], [8.504, 3.454, 14.925], [9.042, 1.861, 16.436], [8.767, 8.314, 16.668], [5.262, 5.697, 14.685], [1.654, 6.545, 12.844], [5.618, 4.066, 16.864], [3.859, 6.378, 12.529], [6.333, 7.41, 12.894], [10.254, 3.422, 13.498], [0.675, 8.717, 15.951], [2.943, 2.196, 15.379], [1.69, 5.178, 18.618], [7.612, 5.16, 16.146], [4.511, 8.633, 18.612], [1.87, 1.762, 18.72], [0.556, 1.682, 14.917], [4.433, 5.492, 18.613], [9.211, 1.241, 12.57], [10.388, 10.088, 13.915], [0.169, 3.73, 16.992], [5.731, 0.097, 18.492]]}, "run_times": ["melt and quench of 2 cells with the learned potential PET-MAD, 64 runs (164 atoms): 2,375 to 5,383 s each on 4 vCPUs (AMD EPYC, Intel Xeon).", "r²SCAN relaxation, 128 runs (164 atoms): 133 to 978 s each on 16 vCPUs (AMD EPYC, Intel Xeon).", "HSE06 single point, 4 runs (164 atoms): 462 to 799 s each on 16 vCPUs (AMD EPYC, Intel Xeon)."]}